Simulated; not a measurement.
{"material": "amorphous Si₃₂Te₆₃Se₅", "nominal_atomic_percent": {"Se": 5.0, "Si": 32.0, "Te": 63.0}, "how_its_cells_were_made": "A learned potential (a NEP) cooled 6 melts of about 100 atoms (starting temperature 1200 K) at 0.7 K/ps, under 0.3 GPa, and another, PET-MAD, annealed them. VASP, in r²SCAN+rVV10 without spin, then relaxed each glass's atoms and volume at 0 K. The melts were cooled under a load, which was chosen to bring six trial glasses near their measured densities. So fast a quench leaves more disorder than a real glass has, and the composition may really crystallise or unmix.", "cell": "Number 2 of 6. One cell's values scatter about the glass's.", "atoms_in_the_cell": {"Se": 5, "Si": 32, "Te": 63}, "structure": {"method": "A learned potential's quench, last relaxed in r²SCAN+rVV10 by our DFT code.", "cubic_cell_side_angstrom": 15.249, "positions_angstrom": {"Se": [[1.26, 13.52, 14.15], [0.19, 8.74, 0.19], [2.08, 9.5, 5.72], [4.99, 5.67, 9.48], [11.49, 13.03, 9.8]], "Si": [[6.08, 5.72, 11.5], [14.8, 7.98, 13.38], [6.95, 1.98, 3.82], [6.34, 5.0, 6.03], [11.7, 11.92, 15.17], [6.93, 5.44, 8.24], [12.09, 13.01, 13.15], [0.16, 5.26, 6.26], [13.09, 9.44, 12.72], [4.33, 10.03, 1.12], [11.07, 13.14, 6.25], [0.01, 1.56, 9.07], [7.38, 12.02, 6.41], [12.07, 6.11, 11.54], [0.13, 2.02, 6.73], [14.69, 14.3, 0.04], [8.01, 5.17, 4.36], [5.64, 0.41, 0.6], [2.37, 0.45, 1.76], [2.0, 7.33, 0.3], [3.2, 7.68, 13.58], [2.7, 10.63, 7.66], [7.82, 0.33, 12.55], [9.86, 13.23, 8.22], [10.37, 13.72, 11.64], [7.31, 3.73, 11.51], [2.38, 13.9, 9.19], [0.18, 9.0, 6.92], [2.75, 13.63, 0.62], [11.54, 7.21, 4.04], [5.66, 8.49, 7.01], [13.26, 9.37, 5.93]], "Te": [[13.14, 11.75, 6.76], [3.41, 0.95, 8.65], [11.79, 1.15, 3.02], [10.4, 4.79, 1.35], [0.38, 6.83, 8.18], [9.15, 12.64, 4.63], [2.69, 11.66, 2.21], [7.84, 10.94, 14.76], [3.13, 12.37, 10.92], [8.59, 11.07, 8.4], [13.12, 2.19, 10.3], [12.51, 4.75, 9.44], [7.97, 7.67, 7.65], [6.07, 14.0, 7.35], [4.96, 13.59, 14.63], [13.5, 12.63, 1.55], [8.63, 3.84, 13.68], [7.76, 7.62, 11.61], [5.81, 10.36, 5.27], [0.08, 0.04, 5.18], [5.76, 2.52, 5.97], [1.22, 4.93, 0.4], [9.82, 6.36, 13.05], [6.73, 10.27, 1.96], [14.0, 11.68, 12.13], [8.47, 0.06, 8.11], [2.76, 0.33, 4.24], [7.98, 0.95, 15.02], [6.1, 15.0, 3.01], [12.1, 8.46, 10.6], [12.16, 0.14, 6.2], [12.78, 5.52, 2.6], [9.02, 7.38, 3.5], [3.61, 7.82, 2.14], [15.23, 1.15, 1.34], [6.86, 4.02, 2.38], [13.57, 5.73, 13.55], [4.49, 5.5, 13.43], [5.9, 1.63, 11.57], [1.74, 4.32, 3.11], [7.89, 13.15, 11.82], [9.4, 1.32, 4.66], [1.94, 2.54, 10.33], [13.49, 3.64, 6.23], [4.6, 9.64, 9.01], [12.68, 9.4, 3.47], [1.49, 7.93, 11.75], [2.09, 3.6, 6.32], [9.89, 3.93, 5.51], [9.5, 12.76, 0.76], [15.13, 14.32, 9.44], [4.45, 9.88, 13.83], [8.63, 3.94, 9.36], [10.11, 1.01, 11.76], [11.41, 2.35, 0.54], [2.94, 12.99, 6.84], [13.09, 0.01, 13.62], [11.89, 7.29, 6.56], [3.83, 2.14, 0.5], [4.41, 6.63, 5.75], [11.47, 9.45, 14.65], [0.33, 6.54, 4.08], [0.55, 10.51, 8.95]]}}, "density": {"method": "The volume that VASP's r²SCAN+rVV10 gave after the learned potential's quench.", "known_error": "It was about 4% under the measured density in 32 chalcogenide glasses and films.", "g_per_cm3": 4.37}, "thermal_conductivity": {"method": "Calculated by the harmonic theory of Allen and Feldman, in r²SCAN+rVV10 without spin, by our plane-wave PAW DFT code. That relaxed the cell's atoms again at its volume, to 0.003 eV/Å, and found its force constants by perturbation theory, at 300 eV and Γ. They were interpolated to 4×4×4 wavevectors, with the long-ranged forces of the Born charges. A mode's diffusivity sums its couplings to the others by the heat flux, and we gave that sum's delta function a Gaussian's standard deviation of 0.34 meV, which is four spacings of the lower half of the modes. The modes have Bose–Einstein statistics, and the structure is frozen at every temperature. Anharmonicity, the long free paths of sound waves, any electrons' heat and a film's interfaces are left out.", "known_error": "It usually reads low, and it failed its check on changes. For about 35 chalcogenide glasses and films at room temperature, it gave a median of about 0.75 of the measured value, and 0.6 to 1.15 for eight in ten. Most bulk selenides read about 0.7, as did Ge₂Sb₂Te₅, the best-measured film, while one laboratory's films and two Te-rich glasses mostly read high. It followed the changes among bulk Ge–Ga–Se glasses, but among like tellurides it did worse than assuming none. Other temperatures are unchecked, and many such glasses soften or crystallise below 600 K.", "at_300_k_w_per_m_k": 0.125, "along_x_y_and_z_at_300_k_w_per_m_k": [0.147, 0.131, 0.0976], "by_temperature_w_per_m_k": {"100 K": 0.112, "150 K": 0.118, "200 K": 0.122, "250 K": 0.124, "300 K": 0.125, "400 K": 0.127, "500 K": 0.128, "600 K": 0.128}}, "dielectric_response": {"method": "Perturbation theory in r²SCAN+rVV10 by our DFT code, on one shifted k-point, with the ions' part from the harmonic modes at Γ. One soft mode can dominate that part in a cell.", "known_error": "These weren't checked against measurements, and defect levels in a quenched cell's gap can inflate them. In 99 chalcogenide cells the electronic constant was a median 6% above that of a method in VASP, and the static one 9%.", "electronic_dielectric_constant": 9.15, "static_dielectric_constant": 13.0, "mean_born_charges_e": {"Se": -1.47, "Si": 1.8, "Te": -0.8}}, "run_times": ["r²SCAN+rVV10 relaxation, perturbation theory with a field and Allen–Feldman sums in our DFT code (100 atoms): 2,776 s on 16 vCPUs (AMD EPYC)."]}